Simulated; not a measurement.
{"formula": "Zr2NiAl3", "space_group": "R-3m", "property": "relaxed structure and formation energy", "method": {"name": "r²SCAN", "program": "dft", "known_error": "On magnetic metals in our tests, it missed measured formation enthalpies by 0.08 eV per atom and volumes by 2% on average. Its competing phases and elements may have used any of our builds. Put on one zero, their energies agreed within 0.13 meV per atom in nine of ten, but about one magnetic run in fifty ended in another state."}, "notes": ["A learned potential took the relaxation's first steps, and DFT finished it. No distortion of lower symmetry was looked for, except any that an order of spins or orbitals brings, so the crystal may be unstable against one.", "The hull is built from a list of measured and predicted phases of these elements, in the same method. Most of those were relaxed by a learned potential and then loosely by DFT, which in a few left the potential's cell as it was.", "In our tests the cohesive energies of 22 transition metals missed by 0.4 eV per atom on average, and a compound carries its elements' errors in proportion.", "The states at the Fermi level are averaged over about 0.1 eV.", "The formation energy is relative to ω-Zr (lower in r²SCAN than its usual form), ferromagnetic fcc Ni and fcc Al.", "Our list of phases has no other structure of this formula, so none was compared.", "The relaxed crystal is itself among the listed phases, one from the Materials Project."], "caution": "Some of these results are doubtful; see the notes after them.", "structure": {"cell": {"a": 5.257, "c": 12.473}, "sites": [["Zr", "6c", 0, 0, 0.3734], ["Ni", "3a", 0, 0, 0], ["Al", "9d", 0.5, 0, 0.5]], "relaxed_in": "r²SCAN", "before_relaxation": {"source": "a calculated one from the Materials Project", "space_group": "R-3m", "cell": {"a": 5.272, "c": 12.366}, "sites": [["Zr", "6c", 0, 0, 0.3736], ["Ni", "3a", 0, 0, 0], ["Al", "9d", 0.5, 0, 0.5]]}}, "values": {"formation_energy_eV_per_atom": -0.634, "energy_above_hull_meV_per_atom": 8, "cohesive_energy_eV_per_atom": 5.1, "band_gap_eV": 0.0, "states_at_fermi_level_per_eV_per_atom": 0.27, "unenhanced_sommerfeld_coefficient_mJ_per_K2_per_mol_of_atoms": 0.63, "density_g_per_cm3": 5.37, "volume_Å3_per_atom": 16.59, "magnetic_order": "antiferromagnetic", "kind_of_order_is_decided_in_this_method": true, "net_moment_μB_per_formula_unit": 0.0, "dimensions_of_bonding": 3, "is_polar": false, "nearest_neighbours_Å": {"Ni–Al": 2.57, "Zr–Al": 2.99}, "neighbours": {"Zr": "9 Al (3 at 2.99 and 6 at 3.07 Å), 3 Ni at 3.08 Å and 4 Zr (1 at 3.16 and 3 at 3.20 Å)", "Ni": "6 Al at 2.57 Å and 6 Zr at 3.08 Å [icosahedron]", "Al": "2 Ni at 2.57 Å, 4 Al at 2.63 Å and 6 Zr (2 at 2.99 and 4 at 3.07 Å) [icosahedron]"}, "lowest_mixture_of_other_formulas": [{"formula": "ZrAl2", "space_group": "P6_3/mmc", "share_of_atoms": 0.5, "formation_energy_eV_per_atom": -0.607, "structure_is_from": "the Materials Project"}, {"formula": "ZrNiAl", "space_group": "P-62m", "share_of_atoms": 0.5, "formation_energy_eV_per_atom": -0.677, "structure_is_from": "the Materials Project"}], "energy_above_that_mixture_meV_per_atom": 8}, "notes_on_the_results": {"notes": ["DFT often gives a metal weak moments that the real one lacks, so this one's may not be real.", "Its electrons could fill whole bands, but these overlap the next by at least 0.98 eV."]}, "run_times": {"relaxation_and_ground_state": ["r²SCAN single point, 7 runs: from 7 s (6 atoms, 8×8×8 k-mesh, light settings) to 24 s (12 atoms, 256 k-points, spin-polarised, light settings) on 4 vCPUs (AMD EPYC), summing to 1.7 min.", "r²SCAN single point, 7 runs (spin-polarised): from 10 s (12 atoms, 256 k-points, light settings) to 31 s (24 atoms, 128 k-points, light settings) on 16 vCPUs (AMD EPYC), summing to 1.9 min.", "r²SCAN relaxation, 2 runs (spin-polarised, 5 steps): 10 s (6 atoms, 432 k-points) and 12 s (12 atoms, 196 k-points) on 16 vCPUs (AMD EPYC).", "r²SCAN single point with band energies (12 atoms, 500 k-points, bands at 150 k-points, spin-polarised): 17 s on 16 vCPUs (AMD EPYC).", "Together these used 47 vCPU-minutes."]}}